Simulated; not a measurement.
{"formula": "Ba2ZnOsO6", "space_group": "Fm-3m", "property": "vacancy", "of": {"defect": "O vacancy", "charge": 0}, "method": {"name": "r²SCAN supercell, relaxed in a fixed cell", "program": "dft", "known_error": "In 25 pure metals the vacancy's energy was 0.3 eV from the measured one on average and up to 1.1 eV off, and O's in twelve oxides 0.8 eV and up to 1.9; no alloy or metallic compound was checked, and of magnetic compounds only two oxides, whose O vacancies were 0.3 and 0.9 eV too high."}, "notes": ["It is in a ferromagnetic supercell of 60 atoms that repeats every 9.9 Å.", "In the compound the chemical potential of O is at most its element's, and wherever it is lower, the vacancy costs less by as much.", "The values leave out spin–orbit coupling.", "The remaining notes are on the crystal's structure and ground state.", "Without a U, r²SCAN can turn an insulating oxide or halide with moments into a metal.", "The magnetic orders were compared without spin–orbit coupling, which is strong on Os, and can change which is lowest.", "r²SCAN can give a metal moments that are too large, or that the real one lacks, and can choose the wrong order."], "caution": "The crystal's structure or ground state is in some doubt; see the notes after the results.", "structure": {"cell": {"a": 8.092}, "sites": [["Ba", "8c", 0.25, 0.25, 0.25], ["Zn", "4a", 0, 0, 0], ["Os", "4b", 0.5, 0.5, 0.5], ["O", "24e", 0.2613, 0, 0]], "relaxed_in": "r²SCAN", "starting_structure": "a calculated one from the Open Quantum Materials Database"}, "values": {"formation_energy_with_its_atom_put_in_its_element_eV": 3.16, "the_same_with_no_atom_moved_eV": 3.93, "element_as": "O₂ molecules", "change_of_net_moment_muB": 2.0}, "ground_state": {"method": "r²SCAN", "program": "dft", "energy_above_hull_meV_per_atom": 0, "magnetic_order": "ferromagnetic"}, "notes_on_the_results": {"notes": ["Relaxing moves the nearest atoms: 1 Os by 0.17 Å outwards; 1 Zn by 0.18 Å outwards.", "A learned potential (PET-OMat) gave DFT its first guess, and found no other low minimum by pushing the atoms around this vacancy.", "The remaining notes are on the crystal's structure and ground state.", "The Os ions lie on a symmetry axis and, by a rough count from the net moment, may have their d level partly filled. Uniform strains that split it led to no clearly lower state, but no run started from a Jahn–Teller distortion that alternates from ion to ion. So r²SCAN could have missed a gap that needs such a distortion, or an order of the orbitals or charges."]}, "run_times": {"this_property": ["The learned potential PET-OMat, relaxations of a supercell with a vacancy (59 atoms, 1 defect position): 55 s on 16 vCPUs (AMD EPYC).", "r²SCAN relaxation in a fixed cell, 2 runs (3×3×3 k-mesh, spin-polarised): 53 s (60 atoms, 5 steps) and 1.8 min (59 atoms, 6 steps) on 16 vCPUs (AMD EPYC).", "r²SCAN single point, 3 runs (spin-polarised): from 23 s (10 atoms, 162 k-points) to 4.2 min (59 atoms, 3×3×3 k-mesh) on 4 vCPUs (Intel Xeon 6975P-C), summing to 7.2 min.", "r²SCAN single point (59 atoms, 192 k-points, spin-polarised): 4.5 min on 16 vCPUs (AMD EPYC).", "Together these used 2.6 vCPU-hours.", "Its runs, timed or not, include those on the perfect crystal, but not any shared ones behind its element's energy."]}}